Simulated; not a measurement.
{"formula": "LaSiO3F", "space_group": "P-62c", "property": "Pockels effect", "method": {"name": "r²SCAN perturbation theory for χ⁽²⁾, the Raman tensors, the Born charges and the vibrations at Γ, in a clamped cell at 0 K and at low optical frequency", "program": "The DFT code, with our own scripts for combining those by Veithen, Gonze and Ghosez's formula", "known_error": "In our tests on ten bulk crystals with gaps over 1.5 eV in r²SCAN, a main entry was typically 16% from the measured one and 0.6 to 1.3 times it, but three or four times off against films of AlN and GaN, and other entries were rougher."}, "notes": ["r is in Voigt's notation, with x along a and z along c. Symmetry gives the entries that aren't listed, and all change sign in the inverted crystal.", "Each largest value is over all polarisations of the light and directions of the field. The field's sense, which isn't given, is the one that makes r positive, and its parts' signs follow that.", "A field E changes the refractive index n by −n³rE/2.", "The remaining notes are on the crystal's structure and ground state.", "The gap in r²SCAN is typically 20 to 30% too narrow, by our tests."], "values": {"largest_r_pm_per_V": 1.89, "largest_n3r_pm_per_V": 10.4, "largest_n3r_over_the_permittivity_along_the_field_pm_per_V": 0.86, "of_the_largest_r": {"light_polarised": "along a", "field": "along a", "electrons_part_pm_per_V": 0.5, "ions_part_pm_per_V": 1.39, "clamped_permittivity_along_the_field": 12.1, "vibrations_that_give_most": [{"frequency_cm-1": 152, "part_pm_per_V": 1.07, "kinetic_energy": "39% on O, 37% on La and 23% on Si"}, {"frequency_cm-1": 298, "part_pm_per_V": -0.39, "kinetic_energy": "50% on F and 40% on O"}, {"frequency_cm-1": 81, "part_pm_per_V": 0.34, "kinetic_energy": "81% on La and 11% on O"}]}, "r_pm_per_V": {"r11": -1.89}, "electrons_parts_pm_per_V": {"r11": -0.5}, "ions_parts_pm_per_V": {"r11": -1.39}, "refractive_indices_for_light_polarised": {"across c": 1.765, "along c": 1.764}}, "structure": {"cell": {"a": 7.082, "c": 10.892}, "sites": [["La", "6g", 0.3558, 0, 0], ["Si", "6h", 0.0468, 0.7751, 0.25], ["O", "6h", 0.2351, 0.0414, 0.25], ["O", "12i", 0.0772, 0.6815, 0.1232], ["F", "2a", 0, 0, 0], ["F", "4f", "1/3", "2/3", 0.5749]], "relaxed_in": "r²SCAN", "starting_structure": "a measured one from the Crystallography Open Database"}, "ground_state": {"method": "r²SCAN", "program": "dft", "energy_above_hull_meV_per_atom": 0, "magnetic_order": "none"}, "notes_on_the_results": {"notes": ["The electrons' response keeps r²SCAN's own gap, which is about 5.5 eV on its k-mesh, though a mesh can miss the band edges. The cell is clamped, as above its acoustic resonances, so the part that a piezoelectric strain adds is left out.", "The product n³r is largest for about the same light and field as r.", "The ratio of n³r to the clamped permittivity along the field is largest for about the same light and field as r."]}, "run_times": {"this_property": ["r²SCAN DFPT Raman tensors and χ⁽²⁾ with their ground state (36 atoms, 18 k-points, further k-points of its own for the field's response): 84 s on 16 vCPUs (AMD EPYC).", "r²SCAN DFPT Γ-point phonons, permittivity and Born charges with their ground state (36 atoms, 48 k-points, further k-points of its own for the field's response): 2.5 min on 16 vCPUs (AMD EPYC).", "Together these used 63 vCPU-minutes."]}}